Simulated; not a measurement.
{"formula": "Rb2CO3", "space_group": "P2_1/c", "property": "relaxed structure and ground state", "method": {"name": "LDA", "program": "dft", "in_general": "The crystal is relaxed with density functional theory in a plane-wave PAW code, using LDA, the local density approximation, with spin. DFT starts from a learned potential's guess (PET-MAD or PET-OMat) where that lies near the starting structure, and from the starting structure too where the guess goes far. A few collinear magnetic orders are tried wherever a moment survives, and the relaxation keeps the starting symmetry unless such an order lowers it. All this is at 0 K, for perfectly ordered crystals, without zero-point energy, spin–orbit coupling, a Hubbard U or long-range dispersion forces.", "caveats": ["Its PAW files were made for PBE, and in tests two programs' LDA formation energies typically differed by 0.01 eV per atom, and by 0.02 in oxides."]}, "structure": {"cell": {"a": 5.733, "b": 9.905, "c": 6.983, "beta": 99.65}, "sites": [["Rb", "4e", 0.2341, 0.2321, 0.4694], ["Rb", "4e", 0.2597, 0.5819, 0.2971], ["C", "4e", 0.2536, 0.5827, 0.7455], ["O", "4e", 0.0937, 0.6342, 0.8323], ["O", "4e", 0.2347, 0.04, 0.1835], ["O", "4e", 0.4332, 0.6536, 0.7169]], "relaxed_in": "LDA", "starting_structure": "a measured one from the Crystallography Open Database", "before_relaxation": {"space_group": "P2_1/c", "cell": {"a": 5.875, "b": 10.129, "c": 7.307, "beta": 97.29}, "sites": [["Rb", "4e", 0.2386, 0.2344, 0.4765], ["Rb", "4e", 0.2568, 0.5824, 0.2965], ["C", "4e", 0.2623, 0.5824, 0.7557], ["O", "4e", 0.1015, 0.6343, 0.8344], ["O", "4e", 0.2449, 0.0373, 0.1994], ["O", "4e", 0.4406, 0.6501, 0.7333]]}}, "values": {"volume_Å3_per_atom": 16.29, "density_g_per_cm3": 3.92, "formation_energy_eV_per_atom": -2.007, "band_gap_eV": 3.77, "least_direct_gap_eV": 3.77, "magnetic_order": "none"}, "measured": ["Measured at an unlisted temperature: a = 5.875 Å, b = 10.129 Å, c = 7.307 Å and β = 97.29° (Chemistry - A European Journal 11, 1119, 2005; COD 1536449). The relaxed volume is 9.4% smaller. In the measured cell, the relaxed fractional coordinates put every atom within 0.13 Å of its measured place."], "notes_on_the_results": {"notes": ["Relaxed Rb₂CO₃: space group P2_1/c, 24 atoms in the primitive cell, 16.29 Å³ per atom, 3.92 g/cm³", "Neighbours: Rb1 has 6 O at 2.69 to 2.90 Å [RbO₆ octahedron, angles 82 to 107°]. Rb2 has 9 O at 2.89 to 3.27 Å and 1 C at 3.14 Å [3 more C at 3.29 to 3.34 Å]. C has 3 O at 1.29 Å and 1 Rb at 3.14 Å. O1 has 1 C at 1.29 Å and 5 Rb at 2.69 to 3.27 Å. O2 has 1 C at 1.29 Å and 5 Rb at 2.71 to 2.98 Å. O3 has 1 C at 1.29 Å and 5 Rb at 2.73 to 3.02 Å. The shortest Rb–Rb distance is 3.45 Å.", "DFT ends in this structure both from the starting structure and from a learned potential's guess.", "Formation energy: −2.007 eV per atom, from bcc Rb (space group Im-3m), graphite (space group P6_3/mmc) and O₂ molecules.", "Magnetism: no moments survive from a start with parallel spins.", "Band gap (LDA): 3.77 eV, direct, at Γ. The valence bands are as high at the zone-boundary point k = (0, 0, 0.5), to within 0.01 eV. Here k is in the reciprocal axes of the conventional cell."]}, "run_times": {"this_calculation": ["LDA single point, 2 runs (24 atoms, 24 k-points, spin-polarised): 11 s each on 4 vCPUs (AMD EPYC).", "LDA single point (24 atoms, 108 k-points): 11 s on 16 vCPUs (Intel Xeon).", "LDA relaxation, 2 runs (24 atoms, 24 k-points): 6 s (8 steps) and 11 s (2 steps) on 16 vCPUs.", "LDA relaxation (24 atoms, 20 k-points, 7 steps): 10 s on 4 vCPUs (AMD EPYC).", "LDA single point with band energies (24 atoms, 24 k-points, bands at 81 k-points): 7 s on 16 vCPUs (AMD EPYC).", "LDA single point with band energies (24 atoms, 24 k-points, bands at 21 k-points): 19 s on 4 vCPUs (Intel Xeon).", "Together these used 13 vCPU-minutes."]}}